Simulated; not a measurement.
{"formula": "Sc2Pt3Si2", "space_group": "Pbam", "property": "vacancy", "of": {"defect": "Pt vacancy", "site": ["Pt", "2a", 0, 0, 0], "charge": 0}, "method": {"name": "r²SCAN supercell, relaxed in a fixed cell", "program": "dft", "known_error": "In 25 pure metals the vacancy's energy was 0.3 eV from the measured one on average and up to 1.1 eV off; no alloy or metallic compound was checked, and of magnetic compounds only two oxides, whose O vacancies were 0.3 and 0.9 eV too high."}, "notes": ["It is in a supercell of 56 atoms that repeats every 10.3 Å.", "In the compound the chemical potential of Pt is at most its element's, and wherever it is lower, the vacancy costs less by as much.", "An element's sites are numbered in the order in which the structure lists them.", "The values leave out spin–orbit coupling."], "values": {"formation_energy_with_its_atom_put_in_its_element_eV": 2.94, "the_same_with_no_atom_moved_eV": 3.27, "element_as": "fcc Pt (space group Fm-3m)", "change_of_net_moment_muB": 0.0}, "structure": {"cell": {"a": 6.378, "b": 8.686, "c": 4.051}, "sites": [["Sc", "4g", 0.1087, 0.3305, 0], ["Pt", "2a", 0, 0, 0], ["Pt", "4h", 0.1911, 0.588, 0.5], ["Si", "4h", 0.0744, 0.8508, 0.5]], "relaxed_in": "r²SCAN", "starting_structure": "a measured one from the Crystallography Open Database"}, "ground_state": {"method": "r²SCAN", "program": "dft", "energy_above_hull_meV_per_atom": 0, "magnetic_order": "none"}, "notes_on_the_results": {"notes": ["Of the sites that DFT relaxed, the cheapest is Pt1.", "Relaxing moves the nearest atoms: 4 Si by 0.12 Å inwards; 2 Sc by 0.04 Å inwards; 4 Pt by 0.06 Å inwards.", "A learned potential (PET-OMat) gave DFT its first guesses, and found no other low minimum by pushing the atoms around this vacancy. Also relaxed: Pt2, 0.54 eV higher (its largest move is Pt's 0.06 Å). That comparison is only on the relaxation's coarser k-points."]}, "run_times": {"this_property": ["The learned potential PET-OMat, relaxations of a supercell with a vacancy (55 atoms, 2 defect positions): 23 s on 16 vCPUs (Intel Xeon).", "r²SCAN relaxation in a fixed cell, 2 runs (3×3×3 k-mesh, 4 steps): 27 s (55 atoms) and 27 s (56 atoms) on 16 vCPUs (AMD EPYC).", "r²SCAN relaxation in a fixed cell (55 atoms, 3×3×3 k-mesh, 5 steps): 5 s on one H100 GPU.", "r²SCAN single point, 3 runs (55 atoms): from 4 s (3×3×3 k-mesh, spin-polarised) to 5 s (192 k-points) on one H100 GPU, summing to 14 s.", "r²SCAN single point, 6 runs: from 10 s (14 atoms, 108 k-points) to 4.0 min (55 atoms, 3×3×3 k-mesh, spin-polarised) on 4 vCPUs, summing to 11 min.", "Together these used 64 vCPU-minutes and 19 s of an H100.", "Its runs, timed or not, include those on the perfect crystal, but not any shared ones behind its element's energy."]}}